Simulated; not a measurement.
{"material": "amorphous SiO₂/largely crystalline HfO₂ with an oxide layer of 75% La and 25% B", "family": "dipole layers between amorphous silica and largely crystalline hafnia", "design": {"dopant": "B", "codopant": "La", "share": 75}, "added_cations_1e14_per_cm2": {"B": 1.81, "La": 5.44}, "method": "Learned potentials made this structure. NEP89 quenched the two films, and PET-MAD relaxed them, and then, with every mass set to 25 u, melted the middle of the stack at 5000 K, held it at 3200 K for 4.5 ps, cooled it to 1400 K in 9 ps and then to 100 K, and relaxed it. r²SCAN at 500 eV (PAW, Γ point, dipole correction) then relaxed it for up to 12 steps, towards 0.12 eV/Å. Atoms tagged 0 stayed where the potentials put them, and those tagged 2 moved as one body. The undoped stacks' and crystalline oxides' values were calculated beforehand in the DFT code, with the same PAW files. A threshold shift is the vacuum step of a blank, which is the same stack with a layer of HfO₂, less this stack's.", "check_against_measurements": "This method missed its check: for six elements, differences between mean shifts were 0.32 V off, where 0.25 was allowed and predicting no change gives 0.44. That supports a large change's direction, and not its size. The other quantities are unchecked.", "limits": "There is no silicon channel, gate metal or fixed charge, and the layer was put at the interface by hand. The potentials have no explicit long-range electrostatics. PET-MAD's energies favour large dipoles more than r²SCAN's do, so it probably exaggerates differences between layers. The slab's free faces can set its gap. The melt's height is fixed by an assumed volume for each oxide, which the added thickness mostly repeats.", "note": "This is one small glass. Its step scatters from glass to glass by 0.6 to 1.2 V, depending on the layer, so only the mean of many is a prediction. A state's shares are as the DFT code divides it among the atoms, and another division would give other shares.", "zero_of_the_shifts": "The blank only adds HfO₂ to HfO₂, which should shift nothing, yet its vacuum step lies 0.26 ± 0.05 V from that of the stack with no layer, for an unknown cause. So the zero of these shifts is unsure by about that much, and those from the blank were mostly more negative than the measured ones.", "threshold_shift_of_all_cells_V": {"mean": -0.609, "standard_error": 0.068, "cells": 127, "mean_from_the_stack_with_no_layer": -0.345}, "r2SCAN": {"vacuum_step_hafnia_less_silica_eV": -0.774, "slab_gap_eV": 4.16, "highest_filled_state_shares": {"O": 0.95, "Si": 0.0, "Hf": 0.04, "La": 0.01, "B": 0.0}, "lowest_empty_state_shares": {"O": 0.39, "Si": 0.0, "Hf": 0.6, "La": 0.01, "B": 0.0}, "threshold_shift_V": -0.192, "largest_force_left_eV_per_angstrom": 0.324, "dopants": {"B": {"effective_coordination_number": 2.99, "oxygen_bond_angstrom": 1.378, "share_of_its_oxygens_on_Si": 0.0, "share_of_its_oxygens_on_Hf": 0.5}, "La": {"effective_coordination_number": 5.74, "oxygen_bond_angstrom": 2.44, "share_of_its_oxygens_on_Si": 0.41, "share_of_its_oxygens_on_Hf": 0.56}}, "Si_O_Si_bridges": 43, "oxygens_on_one_Si": 10, "O_O_bonds": 0}, "HSE06_on_that_structure": {"vacuum_step_hafnia_less_silica_eV": -0.872, "slab_gap_eV": 5.222}, "structure_from_the_learned_potentials": {"cell_angstrom": [10.5, 10.5, 29.0], "elements": "O Si Si Si O O O Si O O O O O O O Si O O Si Si O O Si O O Si O O Si O Si O Si O Si O O O Si O O O O O Si Si O O O Si O O O O Si O O Si O O O O O Si O Si O Si Si Si O O O O Hf O O O Hf Hf O Hf O Hf Hf O O Hf O O O O Hf O O O O Hf Hf O O O Hf O O Hf O O O O Hf O Hf Hf O O Hf Hf Hf O O O O O O O O O Hf O O Hf Hf Hf Hf O O O O Hf O O O O La O B O O O B O O La La O O La O O La O La O", "tags": "00010101100101010011101101110001011110000001000010010101011110101100010112121211111222221212111212222222112122211212121121221211112122121122211111111111111111111111", "positions_angstrom": [[7.743, 0.365, 5.434], [9.655, 6.299, 8.053], [7.18, 1.645, 6.31], [6.411, 7.337, 12.885], [1.966, 5.513, 5.637], [2.758, 3.864, 9.606], [10.245, 7.582, 7.268], [2.07, 9.25, 10.216], [1.349, 0.133, 10.74], [6.762, 8.245, 5.24], [7.498, 1.3, 7.888], [9.412, 0.828, 10.052], [8.402, 5.485, 7.403], [5.289, 8.466, 12.848], [0.429, 5.288, 7.975], [0.086, 7.742, 15.411], [3.124, 0.401, 6.661], [3.268, 7.054, 7.399], [4.15, 9.599, 12.516], [1.643, 3.87, 10.844], [6.586, 6.697, 11.41], [9.973, 4.476, 5.683], [5.442, 5.655, 10.841], [3.123, 9.548, 13.794], [5.882, 6.712, 7.228], [0.144, 6.712, 10.764], [7.794, 7.914, 13.553], [7.158, 10.191, 10.027], [1.796, 0.036, 7.531], [5.55, 1.588, 6.11], [4.544, 6.226, 7.986], [1.159, 7.937, 10.47], [3.195, 3.532, 8.077], [9.489, 6.64, 9.611], [8.276, 0.302, 11.082], [10.231, 8.679, 14.081], [7.691, 1.372, 12.123], [1.057, 1.199, 8.425], [6.973, 10.341, 8.436], [4.412, 6.795, 5.101], [4.245, 4.676, 7.603], [9.366, 8.758, 5.249], [4.045, 2.17, 8.186], [3.411, 9.14, 11.115], [7.913, 9.271, 5.829], [8.308, 4.665, 6.006], [7.144, 5.593, 5.202], [2.264, 9.379, 8.576], [2.494, 3.345, 12.08], [2.872, 6.86, 5.821], [5.365, 10.351, 8.078], [6.18, 6.07, 13.927], [7.734, 9.245, 7.478], [5.91, 4.176, 10.515], [6.051, 6.814, 5.616], [0.519, 2.762, 10.46], [7.751, 3.126, 5.98], [9.235, 8.325, 12.864], [1.704, 7.817, 15.599], [4.788, 0.554, 12.393], [10.0, 2.267, 17.724], [1.903, 3.441, 7.065], [4.412, 5.48, 12.174], [0.908, 4.65, 6.542], [0.942, 5.325, 10.959], [4.88, 5.053, 13.698], [0.64, 10.018, 6.56], [0.274, 8.526, 6.069], [4.538, 0.976, 7.228], [0.455, 1.244, 9.934], [1.712, 7.989, 5.431], [9.705, 8.437, 16.576], [3.532, 8.734, 17.065], [2.16, 5.809, 22.078], [0.084, 2.397, 19.572], [10.133, 2.314, 21.871], [7.812, 5.279, 18.074], [2.16, 9.31, 22.081], [3.48, 2.344, 20.047], [5.072, 5.869, 19.653], [3.522, 4.559, 19.833], [1.885, 5.76, 19.396], [5.45, 7.938, 15.721], [3.626, 9.308, 23.478], [6.29, 0.565, 22.376], [7.406, 2.316, 22.079], [4.878, 5.814, 21.894], [6.29, 7.563, 22.377], [8.882, 10.285, 19.019], [4.921, 0.562, 23.851], [1.545, 2.783, 15.492], [7.736, 4.065, 23.895], [7.125, 9.21, 19.464], [6.24, 4.241, 20.284], [8.781, 3.506, 19.883], [7.403, 9.315, 22.082], [8.783, 7.723, 19.702], [3.626, 2.308, 23.478], [8.883, 2.313, 23.459], [10.175, 7.564, 23.826], [7.735, 0.566, 23.894], [10.131, 5.813, 21.871], [3.625, 5.808, 23.476], [4.878, 9.314, 21.895], [0.983, 7.46, 20.27], [3.295, 9.23, 19.176], [2.478, 7.558, 23.895], [7.265, 8.947, 17.447], [2.478, 4.059, 23.894], [4.921, 7.56, 23.852], [1.046, 0.559, 22.359], [3.471, 7.2, 19.514], [10.433, 9.19, 19.718], [1.046, 4.058, 22.356], [3.325, 0.419, 20.197], [2.478, 0.558, 23.899], [8.985, 5.671, 19.787], [8.883, 5.812, 23.459], [2.46, 9.793, 15.591], [4.956, 2.366, 18.76], [10.176, 4.06, 23.827], [1.438, 9.425, 18.426], [10.173, 0.563, 23.827], [4.921, 4.062, 23.853], [6.227, 7.477, 20.224], [4.879, 2.315, 21.896], [6.72, 0.632, 20.256], [5.124, 5.915, 17.622], [5.514, 9.72, 16.614], [5.234, 9.669, 18.637], [2.161, 2.307, 22.081], [3.726, 6.721, 16.454], [1.045, 7.56, 22.357], [8.882, 9.313, 23.459], [6.935, 2.521, 19.544], [7.405, 5.814, 22.08], [9.778, 2.166, 14.971], [10.457, 5.565, 18.557], [7.736, 7.563, 23.893], [6.29, 4.064, 22.377], [10.131, 9.313, 21.871], [1.027, 4.059, 20.31], [0.602, 0.594, 20.304], [5.345, 3.494, 13.713], [4.527, 2.586, 11.427], [0.861, 0.492, 15.538], [7.611, 4.166, 17.209], [2.142, 2.469, 18.547], [2.344, 5.514, 17.395], [3.875, 5.37, 14.938], [0.582, 1.83, 15.251], [9.82, 7.032, 12.114], [6.882, 0.482, 15.652], [7.34, 2.206, 14.203], [10.48, 4.315, 16.419], [4.696, 6.396, 9.589], [7.91, 4.389, 15.895], [3.575, 2.901, 16.776], [7.22, 2.927, 17.602], [8.957, 9.56, 11.896], [7.566, 6.917, 16.141], [9.954, 6.264, 15.272], [9.076, 0.212, 16.723], [3.925, 0.611, 16.162]]}, "structure_after_r2SCAN": {"cell_angstrom": [10.5, 10.5, 29.0], "elements": "O Si Si Si O O O Si O O O O O O O Si O O Si Si O O Si O O Si O O Si O Si O Si O Si O O O Si O O O O O Si Si O O O Si O O O O Si O O Si O O O O O Si O Si O Si Si Si O O O O Hf O O O Hf Hf O Hf O Hf Hf O O Hf O O O O Hf O O O O Hf Hf O O O Hf O O Hf O O O O Hf O Hf Hf O O Hf Hf Hf O O O O O O O O O Hf O O Hf Hf Hf Hf O O O O Hf O O O O La O B O O O B O O La La O O La O O La O La O", "tags": "00010101100101010011101101110001011110000001000010010101011110101100010112121211111222221212111212222222112122211212121121221211112122121122211111111111111111111111", "positions_angstrom": [[7.743, 0.365, 5.434], [9.655, 6.299, 8.053], [7.18, 1.645, 6.31], [6.402, 7.215, 12.716], [1.966, 5.513, 5.637], [2.716, 3.848, 9.593], [10.245, 7.582, 7.268], [2.072, 9.217, 10.189], [1.372, 0.103, 10.74], [6.762, 8.245, 5.24], [7.498, 1.3, 7.888], [9.444, 0.723, 9.999], [8.402, 5.485, 7.403], [5.329, 8.377, 12.619], [0.429, 5.288, 7.975], [0.094, 7.801, 15.52], [3.124, 0.401, 6.661], [3.268, 7.054, 7.399], [4.173, 9.511, 12.402], [1.617, 3.844, 10.849], [6.649, 6.524, 11.277], [9.973, 4.476, 5.683], [5.456, 5.544, 10.71], [3.146, 9.412, 13.662], [5.882, 6.712, 7.228], [0.159, 6.715, 10.771], [7.758, 7.77, 13.428], [7.166, 10.131, 10.009], [1.796, 0.036, 7.531], [5.55, 1.588, 6.11], [4.544, 6.226, 7.986], [1.188, 7.888, 10.387], [3.195, 3.532, 8.077], [9.492, 6.624, 9.626], [8.268, 0.298, 11.031], [9.957, 8.792, 14.3], [7.652, 1.489, 11.886], [1.057, 1.199, 8.425], [6.973, 10.341, 8.436], [4.412, 6.795, 5.101], [4.245, 4.676, 7.603], [9.366, 8.758, 5.249], [4.045, 2.17, 8.186], [3.44, 9.07, 11.006], [7.913, 9.271, 5.829], [8.308, 4.665, 6.006], [7.144, 5.593, 5.202], [2.264, 9.379, 8.576], [2.485, 3.302, 12.06], [2.872, 6.86, 5.821], [5.365, 10.351, 8.078], [6.126, 5.926, 13.727], [7.734, 9.245, 7.478], [5.869, 4.066, 10.329], [6.051, 6.814, 5.616], [0.494, 2.724, 10.472], [7.751, 3.126, 5.98], [9.197, 8.368, 12.919], [1.708, 7.765, 15.414], [4.793, 0.473, 12.273], [10.015, 2.241, 17.219], [1.903, 3.441, 7.065], [4.379, 5.38, 11.98], [0.908, 4.65, 6.542], [0.897, 5.293, 10.997], [4.771, 4.989, 13.517], [0.64, 10.018, 6.56], [0.274, 8.526, 6.069], [4.538, 0.976, 7.228], [0.466, 1.209, 9.936], [1.712, 7.989, 5.431], [10.123, 8.561, 16.863], [3.68, 8.719, 16.72], [2.157, 5.713, 21.545], [0.121, 2.272, 19.066], [10.13, 2.218, 21.339], [7.823, 5.054, 17.634], [2.158, 9.214, 21.548], [3.495, 2.283, 19.527], [5.107, 5.731, 19.14], [3.541, 4.468, 19.389], [1.889, 5.644, 18.933], [5.416, 7.834, 15.343], [3.624, 9.212, 22.946], [6.288, 0.469, 21.844], [7.403, 2.22, 21.546], [4.876, 5.718, 21.362], [6.288, 7.467, 21.844], [8.915, 10.278, 18.555], [4.919, 0.466, 23.318], [1.587, 2.769, 15.019], [7.734, 3.969, 23.362], [7.242, 9.126, 18.996], [6.28, 4.141, 19.77], [8.801, 3.376, 19.398], [7.401, 9.219, 21.549], [8.793, 7.594, 19.211], [3.624, 2.212, 22.946], [8.88, 2.217, 22.926], [10.173, 7.468, 23.293], [7.732, 0.47, 23.361], [10.129, 5.717, 21.339], [3.623, 5.712, 22.944], [4.875, 9.218, 21.363], [1.079, 7.427, 19.716], [3.494, 9.182, 18.848], [2.476, 7.462, 23.362], [7.346, 8.837, 16.953], [2.476, 3.962, 23.362], [4.919, 7.464, 23.319], [1.044, 0.463, 21.827], [3.517, 7.038, 18.77], [10.553, 9.086, 18.966], [1.044, 3.962, 21.824], [3.42, 0.373, 19.816], [2.475, 0.462, 23.367], [8.971, 5.545, 19.346], [8.88, 5.716, 22.926], [2.471, 9.804, 15.456], [4.986, 2.33, 18.261], [10.174, 3.964, 23.295], [1.758, 9.529, 17.958], [10.171, 0.467, 23.294], [4.919, 3.966, 23.32], [6.212, 7.377, 19.687], [4.876, 2.219, 21.363], [6.746, 0.541, 19.772], [5.202, 5.703, 17.101], [5.581, 9.652, 16.166], [5.368, 9.636, 18.198], [2.158, 2.211, 21.548], [3.675, 6.711, 16.214], [1.043, 7.464, 21.824], [8.88, 9.217, 22.926], [6.965, 2.401, 19.05], [7.403, 5.718, 21.547], [9.825, 2.134, 14.491], [10.457, 5.488, 18.136], [7.734, 7.467, 23.361], [6.288, 3.968, 21.845], [10.129, 9.217, 21.339], [1.03, 3.946, 19.803], [0.639, 0.469, 19.761], [5.186, 3.424, 13.657], [4.482, 2.488, 11.322], [0.888, 0.503, 15.205], [7.676, 3.97, 16.748], [2.145, 2.38, 18.063], [2.316, 5.312, 16.958], [3.718, 5.387, 14.656], [0.619, 1.81, 14.827], [9.964, 7.17, 12.165], [6.941, 0.399, 15.211], [7.352, 2.281, 13.976], [10.555, 4.286, 16.0], [4.687, 6.404, 9.565], [7.967, 4.252, 15.439], [3.633, 2.927, 16.245], [7.295, 2.71, 17.081], [8.902, 9.642, 12.001], [7.362, 6.687, 15.844], [9.828, 6.408, 15.313], [9.103, 0.193, 16.251], [3.987, 0.6, 15.808]]}, "run_times": ["melt and quench of 2 cells with the learned potential PET-MAD, 64 runs (164 atoms): 2,073 to 5,187 s each on 4 vCPUs (AMD EPYC, Intel Xeon).", "r²SCAN relaxation, 127 runs (164 atoms): 141 to 1,256 s each on 16 vCPUs (AMD EPYC, Intel Xeon).", "HSE06 single point, 4 runs (164 atoms): 614 to 1,033 s each on 16 vCPUs (Intel Xeon)."]}